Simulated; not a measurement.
{"formula": "TlHCl4", "space_group": "C2/c", "property": "orbital make-up of the electronic states", "method": {"name": "r²SCAN+rVV10, with Löwdin's projections of the states", "program": "our DFT code", "known_error": "In our tests on 61 crystals, our DFT code and VASP agreed within 0.05 eV on a centre and 1 point on a share nine times in ten, but another choice of orbitals often changes a share by 10 to 60% of itself, and typically moves a centre by 0.1 eV, or by 0.3 for an early metal's d and 0.7 for a metal's p."}, "notes": ["Our DFT code projects the states on free atoms' orbitals, made orthogonal by Löwdin's method, and our own script averages over energy, so counts and shares are approximate.", "A shell's centre is the mean energy of the middle 80% of its filled states, over all its element's atoms, and its marks are the means around their 10% and 90% points. Its count includes its share of the bonds, so a formally empty shell has one too.", "Energies are from the valence-band top, and states are counted down to −12 eV, or −17 for Tl 6s, Tl 6p and Cl 3p. A shell may have gaps between its marks, so its centre is a mean and needn't be a level. Weight in a distant band can pull a mark far out, and the centre too.", "The shares of the highest filled and the lowest empty state are means over any states that are degenerate with them. Those within 0.3 eV can differ, since a flatter band nearby can outweigh that state.", "The rest of the states lies in shells that aren't named, such as most elements' outer s, or in no orbital, as between the atoms.", "These states are calculated without spin–orbit coupling, which would split Tl 6p.", "The remaining notes are on the crystal's structure and ground state.", "The gap of a halide in r²SCAN+rVV10 is typically 25 to 35% too narrow, by our tests."], "structure": {"cell": {"a": 5.78, "b": 17.74, "c": 6.568, "beta": 94.7}, "sites": [["Tl", "4e", 0, 0.0557, 0.25], ["H", "4e", 0, 0.6532, 0.25], ["Cl", "8f", 0.2297, 0.3424, 0.8912], ["Cl", "8f", 0.2474, 0.0528, 0.593]], "relaxed_in": "r²SCAN+rVV10", "starting_structure": "a calculated one from the Alexandria database"}, "values": {"filled_shells": {"Tl 6s": {"electrons_per_atom": 1.0, "centre_eV": -5.47, "lower_mark_eV": -11.7, "upper_mark_eV": -4.2}, "Tl 6p": {"electrons_per_atom": 1.3, "centre_eV": null, "lower_mark_eV": null, "upper_mark_eV": -1.5}, "H 1s": {"electrons_per_atom": 0.5, "centre_eV": -4.71, "lower_mark_eV": -5.5, "upper_mark_eV": -4.2}, "Cl 3p": {"electrons_per_atom": 5.3, "centre_eV": -1.14, "lower_mark_eV": -3.9, "upper_mark_eV": -0.2}}, "shares_within_0.3_eV_of_the_valence_band_top_percent": {"Cl 3p": 98, "the rest": 2}, "shares_within_0.3_eV_of_the_conduction_band_bottom_percent": {"Cl 3p": 48, "Tl 6s": 46, "the rest": 5}, "shares_of_the_highest_filled_state_percent": {"Cl 3p": 97, "the rest": 3}, "shares_of_the_lowest_empty_state_percent": {"Tl 6s": 48, "Cl 3p": 45, "H 1s": 1, "the rest": 6}}, "ground_state": {"method": "r²SCAN+rVV10", "program": "our DFT code", "energy_above_hull_meV_per_atom": 54, "magnetic_order": "none"}, "notes_on_the_results": {"notes": ["Part of Tl 6p lies far down, among the s bands, which pull its lower mark down to −14.1 eV, and can pull its centre too, which comes out at −6.48 eV, so neither is given as a value."]}, "run_times": {"this_property": ["Our DFT code, r²SCAN+rVV10 single point with density of states (12 atoms, 100 k-points, 900-point k-mesh for the density of states): 32 s on 16 vCPUs (Intel Xeon)."]}}